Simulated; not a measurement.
{"formula": "CdZnSn2As4", "space_group": "I-4", "property": "Seebeck coefficient against doping and temperature", "of": {"carriers": "holes"}, "method": {"name": "Boltzmann equation at a constant relaxation time, on HSE06's bands with spin–orbit coupling, as our own script fitted them to its levels and r²SCAN's", "program": "The DFT code and BoltzTraP2 26.3.1", "known_error": "In our tests on five undoped semimetals at 300 K, it had the wrong sign in two, and missed the measured coefficients by 8 to 79 μV/K, while it gave another, Fe₂VAl, a false gap of about 1 eV. In later tests with the DFT code on ScAs and WSi₂, whose bands overlap by over 1 eV, it had the right signs, and missed their small coefficients by up to 7 μV/K. In our tests on 16 doped crystals with gaps under 1 eV in r²SCAN, it missed 66 measured coefficients by 20 μV/K in the median, and nine in ten by under 70."}, "notes": ["BoltzTraP2 interpolated the bands from 188 k-points that symmetry leaves distinct, and misses further points near the edges by about 1 meV.", "The undoped values hang on the gap, and the coefficient above all on the assumption that electrons and holes have the same relaxation time. At 300 and 600 K they hold only for a perfect crystal, since a real one's defects can outnumber so few carriers. At 300 K the coefficient can be tens of μV/K off, since the sums count no state over 18 kT from the Fermi level.", "Each mass is that of one parabolic band with as many holes and the same conductivity or Seebeck coefficient. Those are of the holes alone, and count the undoped crystal's own among them.", "The values without an axis are for grains of all orientations side by side.", "While one sign of carrier conducts, the coefficient depends on how the relaxation time changes with energy, and not on its length. The second set of values has scattering in proportion to the density of states, which in doped crystals missed measurements by more, nearly always falling short, and sometimes had the wrong sign.", "Doping only moves the Fermi level in the static crystal's bands, which is crude at 10²¹ per cm³. Phonon drag and polarons are left out, and whether the crystal can be so doped or so heated isn't calculated.", "The remaining notes are on the crystal's structure and ground state.", "The ground state's two gaps alone don't show whether spin–orbit coupling has inverted the bands."], "caution": "The crystal's structure or ground state is in some doubt; see the notes after the results.", "structure": {"cell": {"a": 5.968, "c": 11.874}, "sites": [["Cd", "2a", 0, 0, 0], ["Zn", "2c", 0, 0.5, 0.25], ["Sn", "2b", 0, 0, 0.5], ["Sn", "2d", 0, 0.5, 0.75], ["As", "8g", 0.2376, 0.26, 0.3698]], "relaxed_in": "r²SCAN+rVV10", "starting_structure": "a calculated one from the Open Quantum Materials Database"}, "values": {"net_doping_per_cm3": [1e+18, 1e+19, 1e+20, 1e+21], "seebeck_coefficient_microvolt_per_K": {"300 K": [436, 245, 96, 39], "600 K": [506, 351, 178, 74], "900 K": [13, 400, 239, 103]}, "seebeck_coefficient_with_scattering_by_density_of_states_microvolt_per_K": {"300 K": [373, 186, 49, 19], "600 K": [-270, 250, 106, 35], "900 K": [-270, -176, 140, 50]}, "seebeck_coefficient_by_axis_microvolt_per_K": {"a": {"300 K": [436, 245, 96, 40], "600 K": [506, 351, 178, 75], "900 K": [9, 400, 240, 105]}, "c": {"300 K": [436, 245, 97, 36], "600 K": [508, 351, 177, 70], "900 K": [21, 399, 237, 100]}}, "conductivity_over_relaxation_time_1e18_per_ohm_m_s": {"300 K": [0.067, 0.66, 6.0, 52], "600 K": [0.063, 0.61, 5.8, 52], "900 K": [0.19, 0.59, 5.6, 51]}, "conductivity_over_relaxation_time_by_axis_1e18_per_ohm_m_s": {"a": {"300 K": [0.066, 0.66, 6.0, 53], "600 K": [0.063, 0.6, 5.7, 52], "900 K": [0.19, 0.59, 5.6, 52]}, "c": {"300 K": [0.068, 0.67, 6.1, 52], "600 K": [0.064, 0.62, 5.9, 51], "900 K": [0.18, 0.59, 5.6, 50]}}, "undoped_seebeck_coefficient_microvolt_per_K": {"300 K": -611, "600 K": -289, "900 K": -185}, "undoped_seebeck_coefficient_with_scattering_by_density_of_states_microvolt_per_K": {"300 K": -720, "600 K": -337, "900 K": -213}, "undoped_seebeck_coefficient_by_axis_microvolt_per_K": {"a": {"300 K": -613, "600 K": -291, "900 K": -187}, "c": {"300 K": -605, "600 K": -285, "900 K": -181}}, "undoped_conductivity_over_relaxation_time_1e18_per_ohm_m_s": {"300 K": 0.00018, "600 K": 0.037, "900 K": 0.27}, "undoped_conductivity_over_relaxation_time_by_axis_1e18_per_ohm_m_s": {"a": {"300 K": 0.00018, "600 K": 0.038, "900 K": 0.28}, "c": {"300 K": 0.00017, "600 K": 0.037, "900 K": 0.27}}, "undoped_carriers_of_each_sign_per_cm3": {"300 K": 240000000000000.0, "600 K": 6.2e+16, "900 K": 5.5e+17}, "fermi_level_below_the_valence_band_top_eV": {"300 K": [-0.06, 0.0, 0.11, 0.38], "600 K": [-0.19, -0.07, 0.08, 0.37], "900 K": [-0.33, -0.16, 0.04, 0.35]}, "conductivity_mass_in_electron_masses": {"300 K": [0.42, 0.43, 0.47, 0.54], "600 K": [0.46, 0.46, 0.49, 0.54], "900 K": [0.49, 0.49, 0.51, 0.55]}, "seebeck_mass_in_electron_masses": {"300 K": [0.64, 0.65, 0.74, 1.3], "600 K": [0.76, 0.77, 0.85, 1.3], "900 K": [0.9, 0.9, 0.96, 1.2]}, "highest_power_factor_over_relaxation_time_1e10_W_per_m_K2_s": {"300 K": 7.9, "600 K": 28, "900 K": 54}, "doping_at_that_power_factor_per_cm3": {"300 K": 9e+20, "600 K": 9e+20, "900 K": 1e+21}, "seebeck_coefficient_at_that_power_factor_microvolt_per_K": {"300 K": 40, "600 K": 76, "900 K": 105}, "with_a_coefficient_of_at_least_100_microvolt_per_K": {"highest_power_factor_over_relaxation_time_1e10_W_per_m_K2_s": {"300 K": 5.6, "600 K": 26}, "doping_at_that_power_factor_per_cm3": {"300 K": 9e+19, "600 K": 5e+20}, "seebeck_coefficient_at_that_power_factor_microvolt_per_K": {"300 K": 102, "600 K": 100}}, "gap_of_these_bands_eV": 0.45}, "ground_state": {"method": "r²SCAN+rVV10", "program": "dft", "energy_above_hull_meV_per_atom": 6, "magnetic_order": "none"}, "notes_on_the_results": {"notes": ["The bands are r²SCAN's, corrected by a fit to HSE06's own levels at 37 k-points. Near the edges the fit misses a point that is left out of it by about 4 meV, on average.", "The bands have a gap of 0.45 eV, against a gap of 0.08 eV in r²SCAN with spin–orbit coupling. HSE06 was made self-consistent on a thin k-mesh, which can widen a narrow gap by about 0.05 eV.", "Within 0.3 eV of their top, the valence bands have maxima at Γ (one valley, shared by 2 bands).", "The undoped crystal's own electrons and holes change the coefficient by 10 μV/K or more up to 10¹⁸ per cm³ at 600 K and up to 10¹⁹ at 900 K, and the second set's often at heavier doping and lower temperature too. Those values hang on the gap, and on giving electrons and holes the same relaxation time.", "The highest power factor is sought among the dopings of 10¹⁷ to 10²¹ per cm³ that give the coefficient the carriers' own sign, and leave the Fermi level within 0.5 eV of the gap. At 300 and 600 K its coefficient is under 100 μV/K in size, so the carriers' own conduction of heat would leave a poor thermoelectric.", "The remaining notes are on the crystal's structure and ground state.", "In r²SCAN+rVV10, a gap as narrow as this crystal's is often half the real one, or less."]}, "run_times": {"this_property": ["r²SCAN single point, 2 runs (8 atoms): 10 s (200 k-points) and 11 s (4×4×4 k-mesh) on 4 vCPUs (AMD EPYC).", "r²SCAN single point with band energies, 3 runs (8 atoms, 128 k-points): from 14 s (bands at 3 k-points) to 27 s (bands at 97 k-points) on 4 vCPUs (AMD EPYC), summing to 56 s.", "r²SCAN+SOC single point with band energies, 6 runs (8 atoms, 5×5×5 k-mesh): from 13 s (bands at 3 k-points) to 48 s (bands at 113 k-points) on 16 vCPUs (AMD EPYC), summing to 2.6 min.", "Gaussian-process model of a hybrid's correction to the bands, 3 runs: 1 s each on 4 vCPUs (AMD EPYC), summing to 3 s.", "HSE06+SOC single point with band energies, 2 runs (8 atoms, 16 k-points, light settings): 3.8 min (bands at 14 k-points) and 6.7 min (bands at 18 k-points) on 16 vCPUs (AMD EPYC).", "BoltzTraP2, band interpolation and Boltzmann transport (8 atoms, 10 bands, 188 irreducible k-points): 9 s on 4 vCPUs (AMD EPYC).", "BoltzTraP2, band interpolation and search for valleys (8 atoms, 10 bands, 188 irreducible k-points): 9 s on 4 vCPUs (AMD EPYC).", "Together these used 3.6 vCPU-hours."]}}